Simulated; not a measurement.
{"material": "P-62m TaN(10-11) on R-3m HgIn(01-12)", "family": "joints between two conductors", "design": {"substrate": "HgIn", "film": "TaN", "fit": 1}, "method": "One abrupt interface between two stoichiometric slabs in vacuum, at 0 K, with the film strained to the substrate. Indices are on the axes of each space group's standard setting. Each crystal was relaxed beforehand in r²SCAN+rVV10 in VASP. The learned potential PET-MAD ranked its faces and endings, and with D3 chose the arrangement, and but for magnetic metals and some other magnets set the film's thinning and inner displacements and each slab's far face, which DFT holds as they are. r²SCAN+rVV10 in our DFT code (PAW, 480 eV, dipole correction) relaxed up to 6 Å on each side of the interface, and the same atoms of each slab alone, for up to three pairs of endings. The values are those of the pair with the highest work of separation less the cost of its two cuts, which is the potential's less what the bare slabs gain in DFT.", "check_against_measurements": {"summary": "The works were compared with published values for 30 pairs. The 6 pairs of solid elements, whose values rest on estimated surface energies, were 0.27 J/m² off (root mean square), but the 24 of a metal on a carbide, nitride or boride, mostly measured as liquid drops and then raised by 28% (the median by which the solid metals' calculated surface energies exceed their liquids' measured surface tensions), were 1.3 J/m² too high on average, and their differences hardly beat predicting none (1.15 against 1.26 J/m²). The work functions of 41 faces, nearly all of elements, were 0.31 eV off, and 0.11 eV too low on average. Works between other compounds, and the distance, are unchecked. About a fifth of the library was added after this comparison: most of its magnets, ordered alloys and semimetals, every crystal of over 24 atoms, and those with Pr, Nd or a noble gas.", "properties": {"work of separation": {"bar": "missed, with an error in a change of 1.18 J/m², against a bar of 0.45 and 1.44 for predicting no change", "least_change_taken_as_resolved": "1.45 J/m²"}, "contact potential": {"bar": "missed, with an error in a change of 0.41 eV, against a bar of 0.30 and 0.82 for predicting no change", "least_change_taken_as_resolved": "0.45 eV"}}}, "warnings": ["Nothing tests how far the two crystals would react in time, or whether this interface could be grown. Other faces, endings or oxygen contents can give very different values."], "caution": "Some of these results are doubtful; see the notes after them.", "substrate": {"formula": "HgIn", "space_group": "R-3m", "lattice_lengths_A": [3.67, 3.67, 12.975], "face": "(01-12)", "cells_in_the_ending": 1, "outer_planes_before_relaxing": "HgIn, HgIn at 2.9 Å", "on_the_relaxed_bare_face": "each element's outermost atom lies at a depth of 0.0 Å for Hg and 0.2 Å for In", "bare_work_function_eV": 4.01}, "film": {"formula": "TaN", "space_group": "P-62m", "lattice_lengths_A": [5.193, 5.193, 2.905], "face": "(10-11)", "cells_in_the_ending": 1, "outer_planes_before_relaxing": "N, Ta at 0.6 Å, TaN at 1.0 Å, Ta at 1.4 Å", "on_the_relaxed_bare_face": "each element's outermost atom lies at a depth of 0.0 Å for N and 0.5 Å for Ta", "note": "The lattice lengths are the unstrained crystal's, and the bare levels the strained film's.", "bare_work_function_eV": 4.0}, "fit": "3 cells of TaN(10-11) on 5 of HgIn(01-12), with [2-1-1-3] along [20-2-1], in 88.4 Å² and 140 atoms; the film is strained by +4.2% and +1.7% in the plane and −1.3% along its normal", "values": {"work_of_separation_J_per_m2": 1.71, "shortest_distance_across_A": 2.28, "contact_potential_eV": -0.01}, "standard_errors": {}, "definitions": {"work_of_separation_J_per_m2": "The energy to part the interface into two relaxed slabs, with the film still strained.", "shortest_distance_across_A": "The shortest distance between an atom of the substrate and one of the film.", "contact_potential_eV": "The film's work function less the substrate's, on the bare faces that join."}, "search": ["the learned potential PET-MAD, with D3's dispersion, relaxed 32 placings, and has a work of separation of 1.58 J/m² for this one", "HgIn ends, before relaxing and in one cell of its face, in HgIn, HgIn at 2.9 Å", "TaN ends, before relaxing and in one cell of its face, in N, Ta at 0.6 Å, TaN at 1.0 Å, Ta at 1.4 Å"], "other_endings": [], "bonding": "shortest distance across 2.28 Å (N–In, the film's atom first); contacts within 1.17 times their covalent radii and 0.7 Å of both atoms' shortest: N–In 2.3 per nm² at 2.28–2.30 Å, Ta–In 4.5 per nm² at 2.95–3.37 Å, Ta–Hg 14.7 per nm² at 2.95–3.51 Å", "structure": {"cell_A": [[3.67, 4.816, 0.0], [-11.01, 9.632, 0.0], [0.0, 0.0, 38.4]], "symbols": "Hg In Hg In Hg In Hg In Hg In Hg In Hg In Hg In Hg In Hg In Hg In Hg In Hg In Hg In Hg In Hg In Hg In Hg In Hg In Hg In Hg In Hg In Hg In Hg In Hg In N Ta Ta N Ta N N Ta Ta N Ta N N Ta Ta N Ta N N Ta Ta N Ta N N Ta Ta N Ta N N Ta Ta N Ta N N Ta Ta N Ta N N Ta Ta N Ta N N Ta Ta N Ta N N Ta Ta N Ta N N Ta Ta N Ta N N Ta Ta N Ta N N Ta Ta N Ta N N Ta Ta N Ta N N Ta Ta N Ta N", "substrate_atoms": 50, "positions_from_the_learned_potential_A": [[-7.33, 14.21, 6.87], [-5.49, 11.81, 7.19], [-5.52, 10.3, 9.83], [-7.35, 12.74, 9.92], [-7.34, 11.65, 12.68], [-9.17, 9.24, 12.68], [-8.92, 7.96, 15.3], [-7.3, 10.49, 15.51], [-8.1, 9.61, 18.37], [-5.87, 11.8, 18.0], [-3.66, 9.4, 6.87], [-1.82, 6.99, 7.19], [-1.85, 5.49, 9.83], [-3.68, 7.92, 9.92], [-3.67, 6.84, 12.68], [-1.84, 9.24, 12.68], [-1.49, 8.19, 15.31], [-3.42, 5.87, 15.74], [-2.85, 5.87, 18.63], [-1.39, 8.53, 18.12], [-7.33, 9.4, 6.87], [-5.49, 6.99, 7.19], [-5.52, 5.49, 9.83], [-7.35, 7.92, 9.92], [-7.34, 6.84, 12.68], [-5.5, 9.24, 12.68], [-5.1, 8.35, 15.47], [-3.16, 10.66, 15.82], [-3.36, 10.59, 18.86], [-5.44, 8.28, 18.39], [0.01, 4.58, 6.87], [-9.16, 11.81, 7.19], [-9.19, 10.3, 9.83], [-0.01, 3.11, 9.92], [0.0, 2.02, 12.68], [1.84, 4.43, 12.68], [1.89, 3.26, 15.46], [0.21, 0.72, 15.73], [-0.01, 0.9, 18.63], [2.24, 3.05, 18.44], [-3.66, 4.58, 6.87], [-1.82, 2.18, 7.19], [1.82, 5.49, 9.83], [-0.01, 7.92, 9.92], [0.0, 6.84, 12.68], [-1.84, 4.43, 12.68], [-1.59, 3.19, 15.28], [0.11, 5.69, 15.6], [0.12, 5.13, 18.47], [-2.12, 2.98, 18.11], [1.06, 4.62, 31.53], [0.04, 3.02, 30.94], [2.86, 4.32, 30.68], [-7.02, 12.27, 30.77], [-8.56, 10.81, 30.33], [0.16, 1.14, 29.86], [-0.29, 3.99, 29.21], [-1.49, 2.21, 28.71], [1.56, 3.68, 28.32], [-8.53, 11.46, 28.32], [-10.16, 10.01, 27.94], [2.38, 5.3, 27.39], [-6.63, 12.91, 26.84], [-7.85, 11.12, 26.31], [0.07, 2.97, 25.91], [-10.02, 10.75, 25.91], [3.08, 4.46, 25.52], [0.91, 4.58, 24.98], [-8.1, 12.18, 24.44], [-9.31, 10.41, 23.89], [-1.39, 2.23, 23.51], [3.23, 5.2, 23.49], [1.61, 3.73, 23.12], [-0.53, 3.84, 22.58], [-9.52, 11.42, 21.97], [-10.81, 9.61, 21.48], [-7.67, 11.11, 21.11], [1.78, 4.46, 21.17], [0.16, 3.0, 20.73], [-6.76, 12.7, 20.38], [-5.05, 4.62, 31.53], [-2.4, 7.84, 30.94], [-3.26, 4.32, 30.68], [-2.13, 2.64, 30.77], [0.0, 5.99, 30.33], [-2.29, 5.96, 29.86], [-2.74, 8.81, 29.21], [-3.93, 7.03, 28.71], [-0.89, 8.5, 28.32], [0.03, 6.64, 28.32], [-1.59, 5.19, 27.94], [-3.74, 5.3, 27.39], [-1.74, 3.27, 26.84], [0.71, 6.3, 26.31], [-2.38, 7.79, 25.91], [-1.46, 5.93, 25.91], [-3.04, 4.46, 25.51], [-5.21, 4.58, 24.99], [0.47, 7.36, 24.43], [-0.75, 5.59, 23.88], [-3.84, 7.05, 23.52], [-2.89, 5.2, 23.49], [-0.84, 8.54, 23.12], [-3.0, 8.67, 22.61], [-0.97, 6.61, 21.96], [-2.28, 4.81, 21.48], [0.9, 6.28, 21.13], [-4.38, 4.46, 21.15], [-2.33, 7.82, 20.77], [-1.9, 3.08, 20.39], [-7.5, 9.44, 31.53], [-8.52, 7.84, 30.94], [-5.71, 9.14, 30.68], [-4.58, 7.46, 30.77], [-6.11, 5.99, 30.33], [-4.73, 10.77, 29.86], [-8.86, 8.81, 29.21], [-6.38, 11.84, 28.71], [-7.01, 8.5, 28.32], [-6.08, 6.64, 28.32], [-4.04, 10.01, 27.94], [-6.19, 10.12, 27.39], [-4.19, 8.09, 26.84], [-5.4, 6.3, 26.31], [-8.49, 7.79, 25.91], [-3.9, 10.75, 25.91], [-5.48, 9.28, 25.52], [-7.66, 9.4, 24.99], [-5.65, 7.36, 24.45], [-3.19, 10.41, 23.9], [-6.29, 11.87, 23.51], [-5.34, 10.03, 23.51], [-6.95, 8.55, 23.13], [-9.09, 8.66, 22.59], [-7.07, 6.63, 22.04], [-4.71, 9.65, 21.52], [-5.24, 6.29, 21.13], [-6.78, 9.29, 21.16], [-8.39, 7.81, 20.75], [-4.38, 7.92, 20.39]], "relaxed_positions_A": [[-7.33, 14.21, 6.87], [-5.49, 11.81, 7.19], [-5.52, 10.3, 9.83], [-7.35, 12.74, 9.92], [-7.34, 11.65, 12.68], [-9.17, 9.24, 12.68], [-8.99, 7.96, 15.32], [-7.3, 10.44, 15.49], [-8.03, 9.67, 18.41], [-5.92, 11.87, 18.04], [-3.66, 9.4, 6.87], [-1.82, 6.99, 7.19], [-1.85, 5.49, 9.83], [-3.68, 7.92, 9.92], [-3.67, 6.84, 12.68], [-1.84, 9.24, 12.68], [-1.5, 8.14, 15.3], [-3.42, 5.82, 15.74], [-2.88, 5.88, 18.65], [-1.44, 8.64, 18.11], [-7.33, 9.4, 6.87], [-5.49, 6.99, 7.19], [-5.52, 5.49, 9.83], [-7.35, 7.92, 9.92], [-7.34, 6.84, 12.68], [-5.5, 9.24, 12.68], [-5.18, 8.24, 15.44], [-3.28, 10.58, 15.85], [-3.44, 10.61, 18.94], [-5.39, 8.17, 18.37], [0.01, 4.58, 6.87], [-9.16, 11.81, 7.19], [-9.19, 10.3, 9.83], [-0.01, 3.11, 9.92], [0.0, 2.02, 12.68], [1.84, 4.43, 12.68], [1.95, 3.28, 15.46], [0.21, 0.8, 15.75], [0.02, 0.86, 18.66], [2.15, 3.08, 18.46], [-3.66, 4.58, 6.87], [-1.82, 2.18, 7.19], [1.82, 5.49, 9.83], [-0.01, 7.92, 9.92], [0.0, 6.84, 12.68], [-1.84, 4.43, 12.68], [-1.57, 3.23, 15.3], [0.16, 5.68, 15.65], [0.04, 5.19, 18.58], [-2.15, 2.93, 18.14], [1.08, 4.59, 31.56], [0.06, 2.99, 30.98], [2.87, 4.29, 30.72], [-7.01, 12.24, 30.81], [-8.55, 10.78, 30.37], [0.17, 1.11, 29.89], [-0.28, 3.96, 29.24], [-1.47, 2.18, 28.74], [1.57, 3.65, 28.36], [-8.52, 11.42, 28.35], [-10.14, 9.97, 27.98], [2.39, 5.27, 27.42], [-6.62, 12.87, 26.87], [-7.84, 11.09, 26.35], [0.08, 2.94, 25.95], [-10.0, 10.71, 25.94], [3.09, 4.43, 25.55], [0.93, 4.55, 25.02], [-8.09, 12.15, 24.49], [-9.29, 10.38, 23.92], [-1.37, 2.22, 23.56], [3.24, 5.17, 23.56], [1.63, 3.7, 23.16], [-0.52, 3.84, 22.62], [-9.51, 11.41, 22.04], [-10.79, 9.6, 21.53], [-7.64, 11.13, 21.17], [1.8, 4.45, 21.23], [0.17, 2.99, 20.77], [-6.74, 12.73, 20.39], [-5.04, 4.59, 31.56], [-2.39, 7.8, 30.98], [-3.25, 4.29, 30.72], [-2.12, 2.61, 30.81], [0.02, 5.96, 30.37], [-2.27, 5.93, 29.89], [-2.73, 8.78, 29.24], [-3.92, 6.99, 28.74], [-0.87, 8.47, 28.36], [0.05, 6.61, 28.35], [-1.58, 5.16, 27.98], [-3.72, 5.27, 27.42], [-1.72, 3.24, 26.87], [0.73, 6.27, 26.35], [-2.36, 7.75, 25.95], [-1.44, 5.9, 25.94], [-3.02, 4.43, 25.55], [-5.18, 4.56, 25.02], [0.48, 7.33, 24.48], [-0.73, 5.56, 23.91], [-3.82, 7.03, 23.57], [-2.87, 5.17, 23.54], [-0.83, 8.52, 23.15], [-2.98, 8.67, 22.65], [-0.96, 6.6, 22.01], [-2.25, 4.8, 21.52], [0.93, 6.29, 21.19], [-4.36, 4.46, 21.21], [-2.34, 7.84, 20.79], [-1.87, 3.09, 20.4], [-7.48, 9.4, 31.56], [-8.51, 7.8, 30.98], [-5.69, 9.1, 30.72], [-4.56, 7.42, 30.81], [-6.1, 5.96, 30.37], [-4.72, 10.74, 29.89], [-8.84, 8.78, 29.24], [-6.37, 11.81, 28.74], [-6.99, 8.47, 28.36], [-6.07, 6.61, 28.35], [-4.02, 9.97, 27.98], [-6.17, 10.09, 27.42], [-4.17, 8.06, 26.87], [-5.39, 6.27, 26.35], [-8.48, 7.75, 25.95], [-3.89, 10.71, 25.94], [-5.47, 9.24, 25.56], [-7.63, 9.37, 25.03], [-5.64, 7.33, 24.49], [-3.18, 10.39, 23.94], [-6.26, 11.86, 23.57], [-5.32, 9.99, 23.57], [-6.93, 8.53, 23.17], [-9.08, 8.66, 22.64], [-7.07, 6.62, 22.09], [-4.69, 9.64, 21.56], [-5.22, 6.3, 21.19], [-6.76, 9.29, 21.22], [-8.38, 7.84, 20.78], [-4.36, 7.95, 20.42]], "largest_force_eV_per_A": 0.057}, "notes_on_the_results": {"warnings": ["The joined cell has rearranged, moving an atom of In in HgIn by 1.5 Å, and another search could end elsewhere."]}, "run_times": ["structure search with the learned potential PET-MAD and D3 (140 atoms): 169 s on 16 vCPUs (AMD EPYC).", "r²SCAN+rVV10 relaxation of a slab in our DFT code, 3 runs (50 to 140 atoms): 134 to 417 s each on 16 vCPUs (Intel Xeon).", "r²SCAN+rVV10 single point of a slab in our DFT code, 3 runs (50 to 140 atoms): 42 to 418 s each on 16 vCPUs (AMD EPYC, Intel Xeon)."]}